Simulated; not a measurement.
{"formula": "Ag2SiTe3", "space_group": "Cmc2_1", "property": "refractive index and optical absorption", "method": {"name": "r²SCAN+rVV10 by independent particles, moved to HSE06's gap, without excitons, local fields, phonons or spin–orbit coupling", "program": "dft", "known_error": "In our tests on 54 crystals with direct gaps over 1.2 eV, it missed the refractive index measured below the gap by 3% on average, while Abbe numbers were about a quarter too high, and absorption near the edge was often only half the measured."}, "notes": ["If p, d or f levels of Te form a band edge, spin–orbit coupling mixes them, which can shrink the spread between polarisations.", "The onsets share the error of HSE06's gap. In our tests on 80 compounds of Cu or Ag, HSE06 missed the measured gap by 0.35 eV on average, and was usually too narrow.", "The remaining notes are on the crystal's structure and ground state.", "r²SCAN+rVV10 puts Cu's and Ag's filled d levels too high, so such a compound's gap is typically 0.6 to 1.1 eV too narrow, and can close."], "caution": "Some of these results are doubtful; see the notes after them.", "values": {"refractive_index_at_long_wavelengths": 3.1, "electronic_permittivity": 9.62, "refractive_index_at_589_nm": 3.33, "refractive_index_at_589_nm_by_polarisation": {"along a": 3.57, "along b": 3.51, "along c": 2.9}, "birefringence_at_long_wavelengths": 0.197, "birefringence_at_589_nm": 0.665, "abbe_number": null, "onset_of_direct_absorption_at_1_per_μm_eV": 1.4, "onset_above_band_gap_eV": 0.1, "onset_of_direct_absorption_at_10_per_μm_eV": 1.83, "direct_absorption_at_589_nm_per_μm": 20, "efficiency_of_an_ideal_solar_cell_0.5_μm_thick_by_direct_absorption_percent": 30.4}, "structure": {"cell": {"a": 13.09, "b": 7.636, "c": 7.179}, "sites": [["Ag", "8b", 0.159, 0.1581, 0], ["Si", "4a", 0, 0.3399, 0.472], ["Te", "4a", 0, 0.3473, 0.8393], ["Te", "8b", 0.1593, 0.186, 0.3817]], "relaxed_in": "r²SCAN+rVV10", "starting_structure": "a calculated one from the Alexandria database"}, "ground_state": {"method": "r²SCAN+rVV10", "program": "dft", "energy_above_hull_meV_per_atom": 22, "magnetic_order": "none"}, "notes_on_the_results": {"notes": ["Every transition is moved up by 0.41 eV, which makes the least direct gap 1.35 eV, as in HSE06. The band gap in HSE06 is 1.30 eV, and without phonons nothing is absorbed between the two.", "The transition across r²SCAN+rVV10's least direct gap, at Γ, is allowed: its Kane energy 2|p|²/m is 4.10 eV, as a mean over polarisations (0.00 along a, 0.00 along b and 12 along c). Another strong transition lies only 0.08 eV higher, and isn't counted.", "Some polarisation reaches 1 per μm at 1.35 eV, and at 1.52 eV all of them do, a spread of 0.17 eV. By axis, it is first reached at 1.52 eV along a, 1.46 eV along b and 1.35 eV along c.", "Up to 8 eV, the mean ε₂, smoothed, has peaks of 7.0 at 2.0 eV, 12 at 3.6 eV and 10 at 5.4 eV.", "Light of 589 nm lies above the direct gap, so the index there is the real part of a complex one, which we haven't tested and which can change fast with the wavelength. The mean index doesn't rise from 656 nm to 486, where it is 3.88 and 3.45, so it has no Abbe number.", "Sunlight (AM1.5G) offers 35.7 mA/cm² above the band gap of 1.30 eV, of which a film 500 nm thick on a mirror, with no reflection at its front, absorbs 32.8. With only the radiative loss of a perfect absorber with that gap, a film's efficiency would be 30.4%.", "Spin–orbit coupling, which is left out, narrows the least direct gap by 0.22 eV, and may move the onsets by as much.", "The remaining notes are on the crystal's structure and ground state.", "Another structure of this formula, one built by analogy with a form of Ag₂SiS₃, in space group P2_1/c, lies 7 meV per atom below the crystal."]}, "run_times": {"this_property": ["HSE06 single point with band energies (12 atoms, 48 k-points, bands at 4 k-points): 67 s on 16 vCPUs (AMD EPYC).", "HSE06 single point (12 atoms, 48 k-points): 2.3 min on 16 vCPUs (AMD EPYC).", "r²SCAN+rVV10 single point with independent-particle optics, 2 runs (12 atoms, 90 k-points): 51 s (1 k-point for the optics, 20 empty bands) and 11 min (64 empty bands) on 4 vCPUs (AMD EPYC).", "Together these used 1.7 vCPU-hours."]}}